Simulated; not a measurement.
{"formula": "ZrS3", "space_group": "Cmcm", "property": "infrared spectrum", "method": {"name": "r²SCAN+rVV10, from the harmonic vibrations at Γ and the Born charges, with the response to a field in r²SCAN", "program": "dft", "known_error": "In our tests of r²SCAN on 200 measured infrared and Raman lines of 41 crystals, half of the frequencies were within 1.6% and nine in ten within 7%, soft ones worst, but no intensity was compared with a measurement."}, "notes": ["By symmetry, the optical modes are 4Ag + 4B1g + B2g + 3B3g, seen in Raman spectra alone; 2B1u + 3B2u + 3B3u, seen in infrared spectra alone; and Au, seen in neither.", "Only a few kinds of bond are examined in naming a mode's motion, so it may also stretch others.", "The lines are at their harmonic, transverse frequencies. Stability away from Γ wasn't calculated. Intensities are areas, averaged over directions and for a mole of the formula as it's written. A relative one has the largest as 100, and is null where symmetry forbids the line. Brackets give the direction of the field that is absorbed. Only the main shares of the kinetic energy are given.", "The remaining notes are on the crystal's structure and ground state.", "The gap in r²SCAN+rVV10 is typically 20 to 30% too narrow, by our tests."], "caution": "The crystal's structure or ground state is in some doubt; see the notes after the results.", "values": {"infrared_active_lines": 8, "strongest_line_cm-1": 242, "its_intensity_km_per_mol": 682, "total_intensity_km_per_mol": 1030, "highest_polar_longitudinal_frequency_cm-1": 533, "lines": [{"frequency_cm-1": 62, "symmetry": "B1g", "relative_intensity": null, "raman_active": true, "kinetic_energy": "S 91%", "motion": "shifts S₂ groups"}, {"frequency_cm-1": 97, "symmetry": "B3g", "relative_intensity": null, "raman_active": true, "kinetic_energy": "Zr 55%, S 45%"}, {"frequency_cm-1": 107, "symmetry": "B1g", "relative_intensity": null, "raman_active": true, "kinetic_energy": "Zr 57%, S 43%"}, {"frequency_cm-1": 111, "symmetry": "B3u (∥ a)", "relative_intensity": 0, "raman_active": false, "kinetic_energy": "S 89%"}, {"frequency_cm-1": 135, "symmetry": "B2g", "relative_intensity": null, "raman_active": true, "kinetic_energy": "S 100%", "motion": "turns S₂ groups"}, {"frequency_cm-1": 141, "symmetry": "Au", "relative_intensity": null, "raman_active": false, "kinetic_energy": "S 100%", "motion": "turns S₂ groups"}, {"frequency_cm-1": 148, "symmetry": "Ag", "relative_intensity": null, "raman_active": true, "kinetic_energy": "Zr 51%, S 49%"}, {"frequency_cm-1": 218, "symmetry": "B1u (∥ c)", "relative_intensity": 0, "raman_active": false, "kinetic_energy": "S 99%"}, {"frequency_cm-1": 233, "symmetry": "B3g", "relative_intensity": null, "raman_active": true, "kinetic_energy": "S 98%"}, {"frequency_cm-1": 238, "symmetry": "B3g", "relative_intensity": null, "raman_active": true, "kinetic_energy": "S 57%, Zr 43%", "motion": "shifts S₂ groups"}, {"frequency_cm-1": 240, "symmetry": "B3u (∥ a)", "relative_intensity": 11, "raman_active": false, "kinetic_energy": "S 99%", "motion": "stretches Zr–S"}, {"frequency_cm-1": 242, "symmetry": "B1u (∥ c)", "relative_intensity": 100, "raman_active": false, "kinetic_energy": "Zr 50%, S 50%", "motion": "stretches Zr–S"}, {"frequency_cm-1": 268, "symmetry": "B1g", "relative_intensity": null, "raman_active": true, "kinetic_energy": "S 74%, Zr 26%"}, {"frequency_cm-1": 276, "symmetry": "B2u (∥ b)", "relative_intensity": 2, "raman_active": false, "kinetic_energy": "S 77%, Zr 23%", "motion": "shifts S₂ groups"}, {"frequency_cm-1": 283, "symmetry": "Ag", "relative_intensity": null, "raman_active": true, "kinetic_energy": "S 74%, Zr 26%"}, {"frequency_cm-1": 301, "symmetry": "B3u (∥ a)", "relative_intensity": 24, "raman_active": false, "kinetic_energy": "S 60%, Zr 40%", "motion": "stretches Zr–S"}, {"frequency_cm-1": 318, "symmetry": "Ag", "relative_intensity": null, "raman_active": true, "kinetic_energy": "S 79%, Zr 21%", "motion": "stretches Zr–S"}, {"frequency_cm-1": 324, "symmetry": "B1g", "relative_intensity": null, "raman_active": true, "kinetic_energy": "S 93%", "motion": "stretches Zr–S"}, {"frequency_cm-1": 350, "symmetry": "B2u (∥ b)", "relative_intensity": 10, "raman_active": false, "kinetic_energy": "S 72%, Zr 28%", "motion": "stretches Zr–S"}, {"frequency_cm-1": 530, "symmetry": "B2u (∥ b)", "relative_intensity": 4, "raman_active": false, "kinetic_energy": "S 99%", "motion": "stretches S–S"}, {"frequency_cm-1": 536, "symmetry": "Ag", "relative_intensity": null, "raman_active": true, "kinetic_energy": "S 99%", "motion": "stretches S–S"}]}, "structure": {"cell": {"a": 5.144, "b": 18.237, "c": 3.637}, "sites": [["Zr", "4c", 0, 0.1742, 0.25], ["S", "4c", 0, 0.7233, 0.25], ["S", "8g", 0.2015, 0.9118, 0.25]], "relaxed_in": "r²SCAN+rVV10", "starting_structure": "a calculated one from the Alexandria database"}, "ground_state": {"method": "r²SCAN+rVV10", "program": "dft", "energy_above_hull_meV_per_atom": 7, "magnetic_order": "none"}, "notes_on_the_results": {"notes": ["The Born charges, as means over directions and each element's atoms, are 3.50 for Zr and −1.17 for S. A line's dipole needn't follow from the mean Born charges, since their principal values run from 2.03 to 5.67 for Zr and from −2.40 to −0.10 for S.", "The remaining notes are on the crystal's structure and ground state.", "The crystal lies 7 meV per atom above another structure of this formula, one from the Materials Project in space group P2_1/m."]}, "run_times": {"this_property": ["r²SCAN+rVV10 finite-difference Γ-point phonons with their ground state (8 atoms, 120 k-points): 31 s on 16 vCPUs (AMD EPYC).", "r²SCAN DFPT permittivity and Born charges with their ground state (8 atoms, 120 k-points, further k-points of its own for the field's response): 16 s on 16 vCPUs (AMD EPYC).", "Together these used 13 vCPU-minutes."]}}